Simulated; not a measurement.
{"formula": "Sr3NiIrO6", "space_group": "R-3c", "property": "dielectric response", "method": {"name": "PBEsol+U (U = 2.5 eV on Ir and 6.2 eV on Ni) perturbation theory, at 0 K, in its magnetic order and averaged over that order's domains", "program": "dft", "known_error": "In our tests of PBEsol on magnetic insulators, nearly all with a U, the electronic permittivity was typically 17% above the measured one (17 crystals, whose mean errors ran from 5 to 40%), and the static one typically 15% off, mostly too high, and at worst by about 43% (19, many measured at room temperature), but no tested crystal had a moment on a 4d or 5d metal."}, "notes": ["Those differ slightly, which adds to the error of any difference between the runs, and can by itself fail a check.", "The indices and the reflectance, at normal incidence, hold well below the gap and above the vibrations, and the polarisability is by Clausius and Mossotti's relation. A single permittivity is a mean over directions, and the single index and the reflectance follow from the mean electronic permittivity. The principal indices are listed lowest first, and the birefringence is their spread.", "Tensors have x along a and y in the plane of a and b, and a Born tensor is that of the atom at its site's listed position, with a row for each direction of the field.", "The listed frequencies are harmonic, at Γ and transverse, with each degenerate set given once. Stability away from Γ wasn't calculated.", "The remaining notes are on the crystal's structure and ground state.", "The ground state's two gaps alone don't show whether spin–orbit coupling has inverted the bands.", "The magnetic orders were compared without spin–orbit coupling, which is strong on Ir, and can change which is lowest.", "r²SCAN+U can choose the wrong magnetic order, or give one to a crystal that really has none."], "caution": "Some of these results are doubtful; see the notes after them.", "structure": {"cell": {"a": 9.587, "c": 11.201}, "sites": [["Sr", "18e", 0.3641, 0, 0.25], ["Ni", "6a", 0, 0, 0.25], ["Ir", "6b", 0, 0, 0], ["O", "36f", 0.0247, 0.1734, 0.3856]], "relaxed_in": "r²SCAN+U (U = 2.4 eV on Ni)", "starting_structure": "a calculated one from the Materials Project"}, "values": {"static_permittivity": 14.9, "electronic_permittivity": 5.98, "ionic_permittivity": 8.93, "refractive_index": 2.45, "principal_refractive_indices": [2.266, 2.266, 2.769], "birefringence": 0.503, "reflectance_below_the_gap": 0.176, "electronic_polarisability_Å3_per_formula_unit": 21.8, "static_permittivity_tensor": [[13.7, 0, 0], [0, 13.7, 0], [0, 0, 17.3]], "electronic_permittivity_tensor": [[5.13, 0, 0], [0, 5.13, 0], [0, 0, 7.67]], "born_charges_e": [{"site": "Sr", "mean": 2.7, "tensor": [[2.74, 0, 0], [0, 3.03, 0.37], [0, 0.27, 2.34]]}, {"site": "Ni", "mean": 1.81, "tensor": [[1.19, 0, 0], [0, 1.19, 0], [0, 0, 3.05]]}, {"site": "Ir", "mean": 2.9, "tensor": [[2.33, -0.01, 0], [0.01, 2.33, 0], [0, 0, 4.05]]}, {"site": "O", "mean": -2.14, "tensor": [[-1.65, 0.51, -0.22], [0.43, -2.41, 0.51], [-0.24, 0.48, -2.35]]}], "infrared_active_frequencies_cm-1": [114, 117, 124, 133, 134, 167, 186, 222, 275, 296, 307, 340, 362, 378, 521, 531, 559], "permittivity_that_each_adds": [0.45, 0.0, 0.04, 0.07, 0.79, 1.63, 1.21, 1.63, 0.0, 0.11, 0.82, 0.57, 0.06, 0.29, 0.14, 0.5, 0.61], "other_optical_frequencies_cm-1": [103, 114, 119, 129, 146, 158, 167, 187, 190, 202, 207, 213, 216, 235, 294, 306, 317, 345, 416, 454, 561, 574, 598, 613, 645], "highest_polar_longitudinal_frequency_cm-1": 628}, "ground_state": {"method": "r²SCAN+U", "program": "dft", "energy_above_hull_meV_per_atom": 10, "magnetic_order": "ferrimagnetic"}, "notes_on_the_results": {"notes": ["In r²SCAN+U the gap is under 0.3 eV, so the crystal was relaxed again in PBEsol+U, with a U of 2.5 eV on Ir and 6.2 eV on Ni. These results are for that crystal, and the structure that is given is the one from which it began. The new cell is 1.7% smaller, and its gap on the k-mesh is 0.38 eV.", "The least direct gap is only 0.50 eV in PBEsol+U, whose gaps are usually too narrow, so the electronic permittivity and the figures that follow from it may be too large. In our tests r²SCAN's ε∞ was 7% above measurement in GaAs, but 29% in Cu₂O, whose band edge has d states.", "Of the 8.93 that the ions add to the mean permittivity, 1.63 comes from the vibration at 167 cm⁻¹ (kinetic energy 59% Sr, 17% Ir and 17% Ni), 1.63 from that at 222 cm⁻¹ (67% Ni, 16% O and 13% Ir) and 1.21 from that at 186 cm⁻¹ (80% Sr and 14% Ir). The lowest vibration that adds 0.1 or more is at 114 cm⁻¹ (65% Sr and 21% Ir), and adds 0.45. The polar vibrations' mean frequency, weighted by what each adds and taken over inverse squares, is 195 cm⁻¹.", "The lowest optical vibration's kinetic energy is 51% Sr and 45% Ni, and the highest one's 100% O.", "Spin–orbit coupling may invert the bands, and these values, which leave it out, could then be far off.", "With so narrow a gap the electronic permittivity can be far off.", "The structure's symmetry forbids piezoelectricity.", "The remaining notes are on the crystal's structure and ground state.", "A distortion to a lower symmetry strains the crystal by up to 1.0% and shifts atoms by up to 0.06 Å, which is averaged out in the structure that is given.", "The crystal has moments on Ir, which has no U, and in our tests on such compounds so narrow a gap in r²SCAN+U was typically a seventh of HSE06's."]}, "run_times": {"this_property": ["PBEsol+U single point, 7 runs (spin-polarised): from 12 s (44 atoms, 16 k-points) to 51 s (44 atoms, 64 k-points) on 16 vCPUs (AMD EPYC), summing to 3.0 min.", "PBEsol+U search for the lowest filling of the orbitals (44 atoms, 6 k-points, spin-polarised, light settings): 11 min on 4 vCPUs (AMD EPYC).", "PBEsol+U single point (44 atoms, 16 k-points, spin-polarised): 38 s on 16 vCPUs (AMD EPYC).", "PBEsol+U relaxation (44 atoms, 45 k-points, spin-polarised, 8 steps): 55 s on 16 vCPUs (AMD EPYC).", "PBEsol+U single point with band energies, 2 runs (22 atoms, 128 k-points, spin-polarised): 19 s (bands at 10 k-points) and 40 s (bands at 114 k-points) on 16 vCPUs (AMD EPYC).", "PBEsol+U DFPT Γ-point phonons, permittivity and Born charges with their ground state (22 atoms, 128 k-points, 128-point k-mesh for the field's response in a reduced basis, spin-polarised): 62 min on 32 vCPUs (AMD EPYC).", "Together these used 35 vCPU-hours."]}}